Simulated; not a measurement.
{"formula": "K2Be(SO4)2·2H2O", "space_group": "P2_1/c", "property": "band gap under pressure", "method": {"name": "r²SCAN, from cells of slightly less and more volume with the shape and atoms relaxed, at 0 K", "program": "dft", "known_error": "In our tests of r²SCAN on nine mostly stiff crystals without moments, the gap's dE/d ln V was on average 1.0 eV from the measured one and its dE/dP 7 meV per GPa, though a soft crystal's error per GPa can be many times that."}, "notes": ["The remaining notes are on the crystal's structure and ground state.", "The gap in r²SCAN is typically 20 to 30% too narrow, by our tests."], "structure": {"cell": {"a": 11.109, "b": 11.551, "c": 7.281, "beta": 95.92}, "sites": [["K", "4e", 0.0917, 0.2413, 0.4771], ["K", "4e", 0.3891, 0.0982, 0.8227], ["Be", "4e", 0.233, 0.583, 0.9097], ["H", "4e", 0.0892, 0.5171, 0.6968], ["H", "4e", 0.1883, 0.5854, 0.5951], ["H", "4e", 0.2948, 0.7293, 0.3868], ["H", "4e", 0.4074, 0.6869, 0.9631], ["S", "4e", 0.1259, 0.5531, 0.2473], ["S", "4e", 0.3663, 0.1134, 0.3299], ["O", "4e", 0.01, 0.5948, 0.3059], ["O", "4e", 0.1294, 0.0732, 0.7414], ["O", "4e", 0.1353, 0.6039, 0.059], ["O", "4e", 0.1497, 0.5801, 0.711], ["O", "4e", 0.229, 0.5966, 0.3752], ["O", "4e", 0.269, 0.1867, 0.2406], ["O", "4e", 0.3101, 0.0312, 0.4611], ["O", "4e", 0.3251, 0.6906, 0.8963], ["O", "4e", 0.4254, 0.0458, 0.1954], ["O", "4e", 0.4521, 0.1852, 0.4491]], "relaxed_in": "r²SCAN", "starting_structure": "a calculated one from the Materials Project"}, "values": {"gap_slope_with_pressure_meV_per_GPa": 135, "gap_slope_with_log_volume_eV": -4.04, "least_direct_gap_slope_with_log_volume_eV": -4.09, "hydrostatic_bulk_modulus_GPa": 29.9}, "ground_state": {"method": "r²SCAN", "program": "dft", "energy_above_hull_meV_per_atom": 0, "band_gap_eV": 6.06, "magnetic_order": "none"}, "notes_on_the_results": {"notes": ["With 2% less and more volume (steps of 0.02 in ln V), and the shape and atoms relaxed, the pressure changes by +0.63 and −0.57 GPa, which is a bulk modulus of 29.9 GPa. Each 1% of volume changes a by 0.40%, b by 0.27% and c by 0.33%, and the angles too.", "The r²SCAN gap changes by +79 meV when squeezed and by −82 meV when stretched, so dE/d ln V is −4.04 eV and dE/dP is 135.1 meV per GPa.", "The least direct gap changes by +79 meV when squeezed and by −85 meV when stretched, so its dE/d ln V is −4.09 eV and its dE/dP is 136.9 meV per GPa."]}, "run_times": {"this_property": ["r²SCAN relaxation in a fixed cell, 9 runs (76 atoms, 40 k-points): from 44 s (4 steps) to 2.5 min (8 steps) on 16 vCPUs, summing to 13 min.", "r²SCAN single point with band energies, 3 runs (76 atoms, 12 k-points, bands at 22 k-points): 20 to 28 s each on 16 vCPUs, summing to 72 s.", "Together these used 3.8 vCPU-hours."]}}